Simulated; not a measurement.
{"material": "Cd(0001) on CaO(110) (rock salt structure)", "family": "metal films on oxides and halides", "design": {"metal": "Cd(0001)", "substrate": "CaO(110)"}, "interface": "Cd(0001) on CaO(110) (rock salt structure)", "metal_structure": "hcp", "model": "A clean film on a clean face, at 0 K. It is strained to a common cell with at least six of its atoms to a layer, and never to a smaller one or a multiple of that, even where the two lattices match, so it usually meets the face at many different sites. The work of adhesion is the work to part them, or twice the metal's surface energy if that is less. The contact angle follows from it by the Young–Dupré equation.", "method": "r²SCAN+rVV10 with PAW at 450 eV, in the DFT code. The learned potential PET-MAD searched for the face's reconstruction and the film's placing, and DFT relaxed the lowest that it found, with the ceramic's lower half held and the film's outer layers rigid. There is no dipole correction. Each material's crystal and surface energy, and an insulator's band edges, were calculated once beforehand, and aren't among this design's timed runs.", "check_against_measurements": {"summary": "The work of adhesion was compared with published wetting, mostly read at second hand (Harding 1970, Ogino 1973, Li 1992, Gladkikh 2015, and others). Nearly all is of liquid drops, whose works were divided by 0.78, the median ratio of the liquids' measured tensions to the calculated surface energies. On 46 pairs, changes were 0.73 J/m² off, against 0.84 for predicting none, but changes of substrate alone were no better than predicting none, and Fe, Co and Ni on silica came out about 1 J/m² too low. So the least change is supported only for a change of metal. A single contact angle, fitted to all pairs, does better, at 0.60. Pairs that reacted in the laboratory were left out, though some are allowed here, such as Ti on MgO. The angle was not scored, and the height and the barrier are unchecked. Three pairs that were found later, on Y₂O₃ and BaTiO₃, were missed by 0.4 to 0.6 J/m², and leave those figures nearly as they are. Only 16 of the listed crystals were compared, so the rest are unchecked, as are films of Sb, Bi and compounds.", "properties": {"work of adhesion": {"bar": "missed, with an error in a change of 0.73 J/m² where at most 0.45 was allowed, and 73% of signs right where 80% were needed", "least_change_taken_as_resolved": "0.8 J/m²"}}, "failed": {"a work of adhesion's change between two substrates": "an error in a change of 0.68 J/m², against a bar of 0.45 and 0.60 for predicting no change"}}, "caution": "Some of these results are doubtful; see the notes after them.", "work_of_adhesion_J_per_m2": 0.92, "work_to_part_J_per_m2": 1.17, "work_to_part_before_sides_relax_J_per_m2": 1.63, "work_to_part_by_PET_MAD_J_per_m2": 0.87, "given_back_as_sides_relax_J_per_m2": {"film": 0.4, "ceramic": 0.06}, "contact_angle_degrees": 0, "metal_surface_energy_J_per_m2": 0.46, "ceramic_surface_energy_mean_of_both_faces_J_per_m2": 1.89, "first_layer_above_highest_ceramic_atom_angstrom": 2.65, "first_layer_to_nearest_ceramic_atom": {"Cd–Ca": {"least_angstrom": 3.24, "mean_angstrom": 3.46, "film_atoms": 15, "film_atoms_near_the_least": 13, "near_means_within_angstrom": 0.35}, "Cd–O": {"least_angstrom": 2.27, "mean_angstrom": 3.37, "film_atoms": 15, "film_atoms_near_the_least": 6, "near_means_within_angstrom": 0.35}}, "in_the_top_angstrom_of_a_cell_of_the_bare_face": "1 Ca and 1 O", "area_angstrom2": 113.1, "film_principal_strains": [0.0544, -0.0633], "angle_as_laid_between_film_shortest_in_plane_bond_and_face_shortest_repeat_degrees": 19.5, "k_mesh": [3, 3, 1], "electron_barrier_with_HSE06_edges_eV": 1.95, "ceramic_HSE06_gap_on_its_mesh_eV": 5.31, "barrier_range_over_the_middle_atoms_eV": 0.74, "barrier_definition": "The bulk's HSE06 conduction edge, lined up on the electrostatic potential at the slab's middle atoms, less the slab's r²SCAN+rVV10 Fermi level. The range is the span of those atoms' line-ups. That span is between single sites of a thin, relaxed slab, and isn't the mean's error. In 173 test designs the innermost atoms alone moved the mean by at most about 0.25 eV.", "bulk_HSE06_and_r2SCAN_edges_seconds_on_16_CPUs": 8, "structure_relaxed_by_PET_MAD": {"cell_angstrom": [[3.38, 9.559, 0.0], [-10.139, 4.78, 0.0], [0.0, 0.0, 28.986]], "elements": ["Ca", "Ca", "Ca", "Ca", "Ca", "Ca", "Ca", "O", "O", "O", "O", "O", "O", "O", "Ca", "Ca", "Ca", "Ca", "Ca", "Ca", "Ca", "O", "O", "O", "O", "O", "O", "O", "Ca", "Ca", "Ca", "Ca", "Ca", "Ca", "Ca", "O", "O", "O", "O", "O", "O", "O", "Ca", "Ca", "Ca", "Ca", "Ca", "Ca", "Ca", "O", "O", "O", "O", "O", "O", "O", "Ca", "Ca", "Ca", "Ca", "Ca", "Ca", "Ca", "O", "O", "O", "O", "O", "O", "O", "Cd", "Cd", "Cd", "Cd", "Cd", "Cd", "Cd", "Cd", "Cd", "Cd", "Cd", "Cd", "Cd", "Cd", "Cd", "Cd", "Cd", "Cd", "Cd", "Cd", "Cd", "Cd", "Cd", "Cd", "Cd", "Cd", "Cd", "Cd", "Cd", "Cd", "Cd", "Cd", "Cd", "Cd", "Cd", "Cd", "Cd", "Cd", "Cd", "Cd", "Cd", "Cd", "Cd", "Cd", "Cd", "Cd", "Cd", "Cd", "Cd", "Cd", "Cd", "Cd", "Cd", "Cd", "Cd", "Cd", "Cd", "Cd", "Cd", "Cd"], "positions_angstrom": [[-5.073, 7.17, 5.5], [-5.073, 11.95, 5.5], [-1.693, 7.17, 5.5], [-1.693, 11.95, 5.5], [-8.452, 7.17, 5.5], [1.687, 7.17, 5.5], [-1.693, 2.391, 5.5], [-5.069, 4.779, 5.531], [-5.069, 9.559, 5.531], [-1.689, 4.779, 5.531], [-1.689, 9.559, 5.531], [-8.449, 4.779, 5.531], [-8.449, 9.559, 5.531], [1.691, 9.559, 5.531], [-6.759, 4.778, 7.042], [-6.759, 9.558, 7.042], [-3.379, 4.778, 7.042], [-3.379, 9.558, 7.042], [-6.759, 14.338, 7.042], [0.001, 4.778, 7.042], [0.001, 9.558, 7.042], [-6.76, 7.17, 7.043], [-6.76, 11.95, 7.043], [-3.38, 7.17, 7.043], [-3.38, 11.95, 7.043], [-0.001, 2.39, 7.043], [-0.001, 7.17, 7.043], [-3.38, 2.39, 7.043], [-5.07, 7.17, 8.796], [-5.07, 11.949, 8.796], [-1.69, 7.17, 8.796], [-5.07, 2.39, 8.796], [-8.45, 7.17, 8.796], [1.69, 7.17, 8.796], [-1.69, 2.39, 8.796], [-5.07, 4.78, 8.796], [-5.07, 9.56, 8.796], [-1.69, 4.78, 8.796], [-1.69, 9.56, 8.796], [-8.45, 4.78, 8.796], [1.69, 4.78, 8.796], [1.69, 9.56, 8.796], [-6.776, 4.782, 10.448], [-6.758, 9.558, 10.503], [-3.402, 4.778, 10.519], [-3.373, 9.555, 10.516], [-10.125, 4.781, 10.446], [-0.01, 4.788, 10.514], [0.023, 9.57, 10.515], [-6.768, 7.165, 10.539], [-6.755, 11.955, 10.537], [-3.386, 7.165, 10.548], [-3.393, 11.948, 10.539], [0.004, 2.396, 10.542], [0.002, 7.183, 10.543], [-3.38, 2.397, 10.55], [-5.064, 7.142, 12.166], [-5.075, 11.873, 12.136], [-1.69, 7.184, 12.109], [-5.074, 2.425, 12.143], [-8.448, 7.247, 12.132], [1.684, 7.192, 12.154], [-1.696, 2.37, 12.154], [-5.188, 4.776, 12.042], [-5.078, 9.537, 12.084], [-1.723, 4.788, 12.088], [-1.657, 9.579, 12.075], [-8.455, 4.78, 12.141], [-8.45, 9.581, 12.067], [1.804, 9.57, 12.042], [-3.391, 14.308, 13.777], [-3.423, 16.77, 15.268], [-3.445, 21.464, 15.251], [-0.058, 12.039, 15.258], [-1.238, 14.61, 15.632], [-1.837, 19.094, 14.403], [-3.456, 11.773, 15.126], [1.24, 9.51, 15.634], [1.51, 14.363, 14.335], [0.194, 17.042, 15.158], [-1.409, 9.601, 14.326], [-6.754, 14.366, 13.756], [3.412, 12.108, 15.153], [5.144, 14.344, 14.379], [3.354, 16.513, 15.166], [-2.676, 12.519, 17.928], [-2.796, 15.381, 18.061], [-2.339, 18.266, 17.761], [-0.374, 10.56, 18.036], [0.067, 13.48, 18.094], [0.104, 16.381, 18.055], [0.378, 19.192, 17.258], [2.469, 8.67, 18.134], [2.367, 11.541, 17.922], [2.663, 14.399, 17.211], [2.919, 17.234, 18.022], [-5.369, 11.586, 17.91], [-5.197, 14.345, 16.54], [-5.093, 17.244, 17.878], [5.371, 15.357, 17.781], [-3.501, 14.098, 20.7], [-3.276, 16.966, 20.7], [-3.051, 19.834, 20.7], [-1.023, 12.186, 20.7], [-0.798, 15.054, 20.7], [-0.572, 17.922, 20.7], [-3.727, 11.23, 20.7], [1.456, 10.274, 20.7], [1.681, 13.142, 20.7], [1.906, 16.01, 20.7], [-1.248, 9.318, 20.7], [-6.205, 13.142, 20.7], [4.16, 11.23, 20.7], [4.385, 14.098, 20.7], [4.61, 16.966, 20.7], [-2.75, 12.505, 23.486], [-2.525, 15.373, 23.486], [-2.3, 18.24, 23.486], [-0.272, 10.593, 23.486], [-0.046, 13.461, 23.486], [0.179, 16.328, 23.486], [0.404, 19.196, 23.486], [2.207, 8.681, 23.486], [2.432, 11.549, 23.486], [2.657, 14.417, 23.486], [2.883, 17.284, 23.486], [-5.454, 11.549, 23.486], [-5.229, 14.417, 23.486], [-5.004, 17.284, 23.486], [5.361, 15.373, 23.486]]}, "structure_relaxed_by_DFT": {"cell_angstrom": [[3.38, 9.559, 0.0], [-10.139, 4.78, 0.0], [0.0, 0.0, 28.986]], "elements": ["Ca", "Ca", "Ca", "Ca", "Ca", "Ca", "Ca", "O", "O", "O", "O", "O", "O", "O", "Ca", "Ca", "Ca", "Ca", "Ca", "Ca", "Ca", "O", "O", "O", "O", "O", "O", "O", "Ca", "Ca", "Ca", "Ca", "Ca", "Ca", "Ca", "O", "O", "O", "O", "O", "O", "O", "Ca", "Ca", "Ca", "Ca", "Ca", "Ca", "Ca", "O", "O", "O", "O", "O", "O", "O", "Ca", "Ca", "Ca", "Ca", "Ca", "Ca", "Ca", "O", "O", "O", "O", "O", "O", "O", "Cd", "Cd", "Cd", "Cd", "Cd", "Cd", "Cd", "Cd", "Cd", "Cd", "Cd", "Cd", "Cd", "Cd", "Cd", "Cd", "Cd", "Cd", "Cd", "Cd", "Cd", "Cd", "Cd", "Cd", "Cd", "Cd", "Cd", "Cd", "Cd", "Cd", "Cd", "Cd", "Cd", "Cd", "Cd", "Cd", "Cd", "Cd", "Cd", "Cd", "Cd", "Cd", "Cd", "Cd", "Cd", "Cd", "Cd", "Cd", "Cd", "Cd", "Cd", "Cd", "Cd", "Cd", "Cd", "Cd", "Cd", "Cd", "Cd", "Cd"], "positions_angstrom": [[-5.073, 7.17, 5.5], [-5.073, 11.95, 5.5], [-1.693, 7.17, 5.5], [-1.693, 11.95, 5.5], [-8.452, 7.17, 5.5], [1.687, 7.17, 5.5], [-1.693, 2.391, 5.5], [-5.069, 4.779, 5.531], [-5.069, 9.559, 5.531], [-1.689, 4.779, 5.531], [-1.689, 9.559, 5.531], [-8.449, 4.779, 5.531], [-8.449, 9.559, 5.531], [1.691, 9.559, 5.531], [-6.759, 4.778, 7.042], [-6.759, 9.558, 7.042], [-3.379, 4.778, 7.042], [-3.379, 9.558, 7.042], [-6.759, 14.338, 7.042], [0.001, 4.778, 7.042], [0.001, 9.558, 7.042], [-6.76, 7.17, 7.043], [-6.76, 11.95, 7.043], [-3.38, 7.17, 7.043], [-3.38, 11.95, 7.043], [-0.001, 2.39, 7.043], [-0.001, 7.17, 7.043], [-3.38, 2.39, 7.043], [-5.07, 7.17, 8.796], [-5.07, 11.949, 8.796], [-1.69, 7.17, 8.796], [-5.07, 2.39, 8.796], [-8.45, 7.17, 8.796], [1.69, 7.17, 8.796], [-1.69, 2.39, 8.796], [-5.07, 4.78, 8.796], [-5.07, 9.56, 8.796], [-1.69, 4.78, 8.796], [-1.69, 9.56, 8.796], [-8.45, 4.78, 8.796], [1.69, 4.78, 8.796], [1.69, 9.56, 8.796], [-6.777, 4.784, 10.442], [-6.759, 9.56, 10.502], [-3.402, 4.779, 10.518], [-3.375, 9.558, 10.52], [-10.125, 4.784, 10.442], [-0.009, 4.787, 10.516], [0.023, 9.572, 10.516], [-6.767, 7.169, 10.524], [-6.754, 11.955, 10.523], [-3.382, 7.166, 10.538], [-3.39, 11.948, 10.522], [0.005, 2.398, 10.524], [0.004, 7.184, 10.534], [-3.38, 2.396, 10.54], [-5.065, 7.137, 12.169], [-5.076, 11.891, 12.135], [-1.686, 7.183, 12.116], [-5.076, 2.433, 12.146], [-8.448, 7.233, 12.133], [1.689, 7.207, 12.157], [-1.694, 2.366, 12.157], [-5.179, 4.781, 12.017], [-5.077, 9.546, 12.058], [-1.719, 4.787, 12.062], [-1.656, 9.58, 12.063], [-8.451, 4.789, 12.093], [-8.446, 9.58, 12.051], [1.796, 9.574, 12.018], [-3.395, 14.298, 13.763], [-3.455, 16.755, 15.239], [-3.422, 21.519, 15.201], [-0.079, 12.063, 15.255], [-1.241, 14.62, 15.621], [-1.859, 19.09, 14.38], [-3.504, 11.815, 15.117], [1.201, 9.55, 15.612], [1.521, 14.363, 14.329], [0.159, 17.028, 15.093], [-1.45, 9.613, 14.33], [-6.747, 14.384, 13.753], [3.408, 12.104, 15.133], [5.162, 14.36, 14.364], [3.369, 16.523, 15.151], [-2.662, 12.531, 17.915], [-2.707, 15.413, 18.041], [-2.28, 18.299, 17.78], [-0.359, 10.595, 18.026], [0.079, 13.494, 18.049], [0.156, 16.408, 17.994], [0.434, 19.204, 17.127], [2.421, 8.656, 18.081], [2.394, 11.55, 17.907], [2.682, 14.407, 17.228], [2.947, 17.256, 17.992], [-5.353, 11.623, 17.837], [-5.202, 14.397, 16.623], [-5.044, 17.229, 17.803], [5.4, 15.338, 17.71], [-3.509, 14.078, 20.587], [-3.283, 16.946, 20.587], [-3.058, 19.813, 20.587], [-1.03, 12.166, 20.587], [-0.805, 15.034, 20.587], [-0.58, 17.901, 20.587], [-3.734, 11.21, 20.587], [1.448, 10.254, 20.587], [1.674, 13.122, 20.587], [1.899, 15.99, 20.587], [-1.255, 9.298, 20.587], [-6.212, 13.122, 20.587], [4.152, 11.21, 20.587], [4.378, 14.078, 20.587], [4.603, 16.946, 20.587], [-2.758, 12.484, 23.372], [-2.532, 15.352, 23.372], [-2.307, 18.22, 23.372], [-0.279, 10.572, 23.372], [-0.054, 13.44, 23.372], [0.172, 16.308, 23.372], [0.397, 19.176, 23.372], [2.2, 8.661, 23.372], [2.425, 11.528, 23.372], [2.65, 14.396, 23.372], [2.875, 17.264, 23.372], [-5.461, 11.528, 23.372], [-5.236, 14.396, 23.372], [-5.011, 17.264, 23.372], [5.354, 15.352, 23.372]]}, "work_of_adhesion_is_capped": "The calculated work to part is larger than the metal's own work of cohesion, so the work of adhesion is the latter. The work to part is the interface's, and a margin of under about 0.1 J/m² doesn't settle which would break first.", "notes_on_the_results": {"warnings": ["The first layer's atoms have moved sideways against one another by 1.0 Å in rms, so that layer has turned or rearranged under the rest of the film, and the results are for that structure. In PET-MAD this placing takes 0.87 J/m² to part, against a median of 0.87 for all 16.", "Relaxed from where they part, the two sides would give 1.32 J/m². The work to part is less, since a side lies lower when it's relaxed as it was first made.", "In every placing that PET-MAD tried, some atom left its layer, so this interface is not abrupt."]}, "run_times": ["search of a film's placings with PET-MAD (130 atoms): 134 s on 16 vCPUs (AMD EPYC).", "r²SCAN+rVV10 relaxation of a slab, 6 runs (60 to 130 atoms): 118 to 1,890 s each on 16 vCPUs (AMD EPYC, Intel Xeon).", "r²SCAN+rVV10 levels of a slab (130 atoms): 301 s on 16 vCPUs (AMD EPYC)."]}